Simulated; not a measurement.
{"formula": "Rb3BaAc2O6", "space_group": "C2/m", "property": "relaxed structure and formation energy", "method": {"name": "r²SCAN", "program": "our DFT code", "known_error": "On oxides and halides in our tests, it missed measured formation enthalpies by 0.07 eV per atom and volumes by 1% on average."}, "notes": ["A learned potential took the relaxation's first steps, and DFT finished it. No distortion of lower symmetry was looked for, except any that an order of spins or orbitals brings, so the crystal may be unstable against one.", "The values with spin–orbit coupling rest on a further run, with no atom moved and the spins started along c. All the others leave it out. In our tests on six compounds, our DFT code and VASP differed by 0.01 eV per atom on average in the coupling's effect on the formation energy.", "The hull is built from a list of measured and predicted phases of these elements, in the same method. Most of those were relaxed by a learned potential and then loosely by DFT, which in a few left the potential's cell as it was.", "The states at the Fermi level are averaged over about 0.1 eV.", "A label such as Rb1 counts that element's sites, in the structure's order.", "The formation energy is relative to bcc Rb, bcc Ba, fcc Ac and O₂ molecules.", "Our list of phases has no other structure of this formula, so none was compared.", "Actinium has no stable isotope, so this crystal is radioactive.", "r²SCAN can give a metal moments that are too large, or that the real one lacks, and can choose the wrong order."], "caution": "Some of these results are doubtful; see the notes after them.", "values": {"formation_energy_eV_per_atom": -2.431, "energy_above_hull_meV_per_atom": 48, "cohesive_energy_eV_per_atom": 4.8, "band_gap_eV": 0.0, "states_at_fermi_level_per_eV_per_atom": 0.71, "unenhanced_sommerfeld_coefficient_mJ_per_K2_per_mol_of_atoms": 1.67, "density_g_per_cm3": 6.05, "volume_Å3_per_atom": 21.57, "magnetic_order": "ferromagnetic", "kind_of_order_is_decided_in_this_method": false, "net_moment_μB_per_formula_unit": 1.0, "formation_energy_with_spin_orbit_eV_per_atom": -2.443, "band_gap_with_spin_orbit_eV": 0.0, "states_at_fermi_level_with_spin_orbit_per_eV_per_atom": 0.58, "dimensions_of_bonding": 3, "is_polar": false, "nearest_neighbours_Å": {"Ac–O": 2.5, "Ba–O": 2.71, "Rb–O": 2.91}, "neighbours": {"Rb1": "6 O (2 at 2.92 and 4 at 3.07 Å) [RbO₆ octahedron, angles 78 to 102°]", "Rb2": "6 O (2 at 2.91, 2 at 3.05 and 2 at 3.09 Å) [RbO₆ octahedron, angles 78 to 103°]", "Ba": "6 O (4 at 2.71 and 2 at 2.74 Å) [BaO₆ octahedron, angles 80 to 100°]", "Ac": "6 O (2 at 2.50, 2 at 2.52 and 2 at 2.55 Å) [AcO₆ octahedron, angles 79 to 97°]", "O1": "2 Ac at 2.52 Å, 1 Ba at 2.74 Å and 3 Rb (1 at 2.92 and 2 at 3.05 Å)", "O2": "2 Ac at 2.50 and 2.55 Å, 1 Ba at 2.71 Å and 3 Rb (1 at 2.91, 1 at 3.07 and 1 at 3.09 Å)"}, "shortest_distances_of_other_pairs_Å": {"Rb–Rb": 3.81, "Ba–Ac": 3.86, "Ac–Ac": 3.89, "Rb–Ba": 3.97, "Rb–Ac": 3.97}, "lowest_mixture_of_other_formulas": [{"formula": "RbAcO2", "space_group": "R-3m", "share_of_atoms": 0.667, "formation_energy_eV_per_atom": -2.748, "structure_is_by_analogy": true}, {"formula": "BaO", "space_group": "Fm-3m", "share_of_atoms": 0.167, "formation_energy_eV_per_atom": -2.759, "structure_is_from": "the Materials Project"}, {"formula": "Rb2O2", "space_group": "Immm", "share_of_atoms": 0.167, "formation_energy_eV_per_atom": -1.125, "structure_is_from": "the Materials Project"}], "energy_above_that_mixture_meV_per_atom": 48}, "structure": {"cell": {"a": 6.765, "b": 11.622, "c": 6.979, "beta": 109.35}, "sites": [["Rb", "2a", 0, 0, 0], ["Rb", "4g", 0, 0.3361, 0], ["Ba", "2d", 0, 0.5, 0.5], ["Ac", "4h", 0, 0.1676, 0.5], ["O", "4i", 0.2083, 0, 0.6936], ["O", "8j", 0.2413, 0.3215, 0.6947]], "relaxed_in": "r²SCAN", "before_relaxation": {"source": "a calculated one from the Alexandria database", "space_group": "C2/m", "cell": {"a": 6.793, "b": 11.75, "c": 7.05, "beta": 108.86}, "sites": [["Rb", "2a", 0, 0, 0], ["Rb", "4g", 0, 0.3349, 0], ["Ba", "2d", 0, 0.5, 0.5], ["Ac", "4h", 0, 0.1668, 0.5], ["O", "4i", 0.2066, 0, 0.6924], ["O", "8j", 0.2434, 0.321, 0.6926]]}}, "notes_on_the_results": {"notes": ["Another state ties with parallel spins, which are shown by convention.", "Through its 6 O, Ba shares edges with 6 Ac. Through its 6 O, Ac shares edges with 3 Ba and 3 Ac. That count leaves out Rb.", "The relaxed crystal is itself among the listed phases, one from Alexandria.", "The magnetic order is undecided, since the lowest states are too close to rank with confidence.", "Its Fermi level lies about 0.2 eV below a gap of about 3.6 eV, with 1 hole between them for every 12 atoms. The crystal's carriers and moments are those of holes in its anions' p bands. A functional without exact exchange spreads such holes too far, and so can a hybrid on the same symmetric structure. A real crystal would probably trap them, on single anions or in bonds between two, and not be a magnetic metal."]}, "run_times": {"relaxation_and_ground_state": ["The learned potential PET-MAD, first guess at the structure, which DFT may not use (12 atoms): 9 s on 4 vCPUs (AMD EPYC).", "Our DFT code, r²SCAN single point, 6 runs (12 atoms): from 29 s (84 k-points, light settings) to 2.0 min (84 k-points, spin-polarised, light settings) on 4 vCPUs (Intel Xeon), summing to 7.3 min.", "Our DFT code, r²SCAN single point, 16 runs (spin-polarised): from 11 s (24 atoms, 45 k-points, light settings) to 2.5 min (12 atoms, 8×8×8 k-mesh) on 16 vCPUs, summing to 13 min.", "Our DFT code, r²SCAN relaxation, 4 runs (spin-polarised): from 11 min (12 atoms, 160 k-points, 15 steps) to 2.3 h (48 atoms, 128 k-points, 2 steps) on 16 vCPUs (Intel Xeon), summing to 4.0 h.", "Our DFT code, r²SCAN single point with band energies, 2 runs (12 atoms, 8×8×8 k-mesh, spin-polarised): 1.8 min (bands at 17 k-points) and 2.2 min (bands at 222 k-points) on 16 vCPUs (Intel Xeon).", "Our DFT code, r²SCAN single point with density of states (12 atoms, 84 k-points, 672-point k-mesh for the density of states, spin-polarised): 70 s on 16 vCPUs (Intel Xeon).", "Our DFT code, r²SCAN+SOC single point with density of states (12 atoms, 84 k-points, 672-point k-mesh for the density of states): 6.3 min on 16 vCPUs (Intel Xeon).", "Together these used 71 vCPU-hours."]}}